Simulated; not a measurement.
{"formula": "Rh4AsP", "space_group": "P4/mmm", "property": "relaxed structure and formation energy", "method": {"name": "r²SCAN", "program": "dft", "known_error": "On compounds other than oxides and halides in our tests, it missed measured formation enthalpies by 0.06 eV per atom and volumes by 1.6% on average. Its competing phases and elements may have used any of our builds. Put on one zero, their energies agreed within 0.13 meV per atom in nine of ten, but about one magnetic run in fifty ended in another state."}, "notes": ["A learned potential took the relaxation's first steps, and DFT finished it. No distortion of lower symmetry was looked for, except any that an order of spins or orbitals brings, so the crystal may be unstable against one.", "The hull is built from a list of measured and predicted phases of these elements, in the same method. Most of those were relaxed by a learned potential and then loosely by DFT, which in a few left the potential's cell as it was.", "In our tests the cohesive energies of 22 transition metals missed by 0.4 eV per atom on average, and a compound carries its elements' errors in proportion.", "The states at the Fermi level are averaged over about 0.1 eV.", "The formation energy is relative to fcc Rh, black As (not its usual form) and black P (measured enthalpies usually start from red P or else from white P, which lies higher)."], "caution": "Some of these results are doubtful; see the notes after them.", "values": {"formation_energy_eV_per_atom": -0.674, "energy_above_hull_meV_per_atom": 11, "cohesive_energy_eV_per_atom": 5.34, "band_gap_eV": 0.0, "states_at_fermi_level_per_eV_per_atom": 0.32, "unenhanced_sommerfeld_coefficient_mJ_per_K2_per_mol_of_atoms": 0.74, "density_g_per_cm3": 9.78, "volume_Å3_per_atom": 14.65, "magnetic_order": "none", "dimensions_of_bonding": 3, "is_polar": false, "nearest_neighbours_Å": {"Rh–P": 2.4, "Rh–As": 2.45}, "neighbours": {"Rh": "2 P at 2.40 Å, 2 As at 2.45 Å and 6 Rh (1 at 2.72, 4 at 2.80 and 1 at 2.90 Å) [RhP₂As₂ tetrahedron]", "As": "8 Rh at 2.45 Å [AsRh₈ cube]", "P": "8 Rh at 2.40 Å [PRh₈ cube]"}, "lowest_mixture_of_other_formulas": [{"formula": "Rh2As", "space_group": "Fm-3m", "share_of_atoms": 0.5, "formation_energy_eV_per_atom": -0.525, "structure_is_from": "the Materials Project"}, {"formula": "Rh2P", "space_group": "Fm-3m", "share_of_atoms": 0.5, "formation_energy_eV_per_atom": -0.844, "structure_is_from": "the Materials Project"}], "energy_above_that_mixture_meV_per_atom": 11}, "structure": {"cell": {"a": 3.954, "c": 5.62}, "sites": [["Rh", "4i", 0, 0.5, 0.2584], ["As", "1a", 0, 0, 0], ["P", "1d", 0.5, 0.5, 0.5]], "relaxed_in": "r²SCAN", "before_relaxation": {"source": "a calculated one from the Open Quantum Materials Database", "space_group": "P4/mmm", "cell": {"a": 3.992, "c": 5.676}, "sites": [["Rh", "4i", 0, 0.5, 0.2585], ["As", "1a", 0, 0, 0], ["P", "1d", 0.5, 0.5, 0.5]]}}, "notes_on_the_results": {"notes": ["Through its 2 As and 2 P, Rh shares edges with 6 Rh, and corners with 16 Rh (Rh–P/As–Rh 107 to 180°).", "Another structure of this formula, one from the Materials Project in space group R-3m, lies 4 meV per atom below the crystal, which counts as a tie, and has nearly the same volume.", "No lower state came from starting with parallel spins."]}, "run_times": {"relaxation_and_ground_state": ["The learned potential PET-MAD, first guess at the structure, which DFT may not use (6 atoms): 22 s on 4 vCPUs (AMD EPYC).", "r²SCAN single point, 5 runs (6 atoms): from 6 s (96 k-points, spin-polarised) to 10 s (972 k-points) on 4 vCPUs (AMD EPYC), summing to 40 s.", "r²SCAN relaxation (6 atoms, 490 k-points, 5 steps): 12 s on 4 vCPUs (AMD EPYC).", "r²SCAN relaxation (6 atoms, 972 k-points, 4 steps): 7 s on 16 vCPUs (AMD EPYC).", "r²SCAN single point with band energies (6 atoms, 490 k-points, bands at 224 k-points): 12 s on 4 vCPUs (AMD EPYC).", "Together these used 7.6 vCPU-minutes."]}}